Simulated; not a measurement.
{"formula": "TaNbMn2", "space_group": "P4/mmm", "property": "relaxed structure and formation energy", "method": {"name": "r²SCAN", "program": "dft", "known_error": "On alloys and other crystals with few anions or none in our tests, it missed measured formation enthalpies by 0.05 eV per atom and volumes by 1.5% on average. Its competing phases and elements may have used any of our builds. Put on one zero, their energies agreed within 0.13 meV per atom in nine of ten, but about one magnetic run in fifty ended in another state."}, "notes": ["A learned potential took the relaxation's first steps, and DFT finished it. No distortion of lower symmetry was looked for, except any that an order of spins or orbitals brings, so the crystal may be unstable against one.", "The values with spin–orbit coupling rest on a further run, with no atom moved. All the others leave it out.", "In our tests the cohesive energies of 22 transition metals missed by 0.4 eV per atom on average, and a compound carries its elements' errors in proportion.", "The states at the Fermi level are averaged over about 0.1 eV.", "The formation energy is relative to bcc Ta, bcc Nb and antiferromagnetic δ-Mn (lower in r²SCAN than its usual form)."], "values": {"formation_energy_eV_per_atom": -0.053, "energy_above_hull_meV_per_atom": 33, "cohesive_energy_eV_per_atom": 5.26, "band_gap_eV": 0.0, "states_at_fermi_level_per_eV_per_atom": 0.25, "unenhanced_sommerfeld_coefficient_mJ_per_K2_per_mol_of_atoms": 0.6, "density_g_per_cm3": 11.25, "volume_Å3_per_atom": 14.16, "magnetic_order": "none", "formation_energy_with_spin_orbit_eV_per_atom": -0.061, "band_gap_with_spin_orbit_eV": 0.0, "states_at_fermi_level_with_spin_orbit_per_eV_per_atom": 0.25, "dimensions_of_bonding": 3, "is_polar": false, "nearest_neighbours_Å": {"Nb–Mn": 2.64, "Ta–Mn": 2.64}, "neighbours": {"Ta": "8 Mn at 2.64 Å, 2 Ta at 3.05 Å and 4 Nb at 3.05 Å", "Nb": "8 Mn at 2.64 Å, 2 Nb at 3.05 Å and 4 Ta at 3.05 Å", "Mn": "4 Ta at 2.64 Å, 4 Nb at 2.64 Å and 6 Mn at 3.05 Å"}, "lowest_mixture_of_other_formulas": [{"formula": "TaMn", "space_group": "Pm-3m", "share_of_atoms": 0.5, "formation_energy_eV_per_atom": -0.131, "structure_is_by_analogy": true}, {"formula": "NbMn2", "space_group": "P6_3/mmc", "share_of_atoms": 0.375, "formation_energy_eV_per_atom": -0.055, "structure_is_from": "the Materials Project"}, {"formula": "Nb", "share_of_atoms": 0.125}], "energy_above_that_mixture_meV_per_atom": 33}, "structure": {"cell": {"a": 4.311, "c": 3.047}, "sites": [["Ta", "1a", 0, 0, 0], ["Nb", "1c", 0.5, 0.5, 0], ["Mn", "2e", 0, 0.5, 0.5]], "relaxed_in": "r²SCAN", "before_relaxation": {"source": "a calculated one from the Alexandria database", "space_group": "P4/mmm", "cell": {"a": 4.338, "c": 3.063}, "sites": [["Ta", "1a", 0, 0, 0], ["Nb", "1c", 0.5, 0.5, 0], ["Mn", "2e", 0, 0.5, 0.5]]}}, "notes_on_the_results": {"notes": ["The hull is built from a list of measured and predicted phases of these elements, in the same method. Most of those were relaxed by a learned potential and then loosely by DFT, which in a few left the potential's cell as it was. Where a further search of such a phase's structure and magnetic order ended lower and lowers the hull, that result counts.", "Another structure of this formula, one built by analogy with a form of TaNbTc₂, in space group Fm-3m, is level with the crystal, and has nearly the same volume.", "No lower state came from starting with parallel or opposed spins.", "Its electrons could fill whole bands, but these overlap the next by at least 1.76 eV."]}, "run_times": {"relaxation_and_ground_state": ["The learned potential PET-OMat, first guess at the structure, which DFT may not use (4 atoms): 10 s on 4 vCPUs (AMD EPYC).", "r²SCAN single point, 17 runs: from 6 s (4 atoms, 512 k-points, light settings) to 38 s (16 atoms, 160 k-points, spin-polarised, light settings) on 4 vCPUs (Intel Xeon), summing to 5.0 min.", "r²SCAN relaxation (4 atoms, 648 k-points, 5 steps): 9 s on 4 vCPUs (Intel Xeon).", "r²SCAN relaxation (4 atoms, 3,630 k-points, 5 steps): 9 s on 16 vCPUs (AMD EPYC).", "r²SCAN single point, 2 runs (4 atoms, spin-polarised, light settings): 18 s (512 k-points) and 20 s (504 k-points) on 4 vCPUs (Intel Xeon).", "r²SCAN single point with band energies (4 atoms, 784 k-points, bands at 344 k-points): 13 s on 4 vCPUs (Intel Xeon).", "r²SCAN single point with density of states (4 atoms, 2,662 k-points): 27 s on 4 vCPUs (Intel Xeon).", "r²SCAN+SOC single point with density of states (4 atoms, 2,662 k-points): 15 s on 16 vCPUs (AMD EPYC).", "Together these used 33 vCPU-minutes."]}}